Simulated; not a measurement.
{"formula": "Ca2PaF11", "space_group": "Ibam", "property": "Bader charges", "method": {"name": "r²SCAN, with Bader's analysis of the density", "program": "our DFT code", "known_error": "In our tests on over 100 crystals, our DFT code's and VASP's mean charges of an element differed by 0.01 e in the median, and by about 0.3 e at most, in perchlorates, where our DFT code's match a calculation with all the electrons."}, "notes": ["Sites are numbered by element in the order of the structure's list, and are given only where an element's atoms differ by 0.05 e or more.", "A Bader charge is not an oxidation state: in a salt it's usually smaller, and in an alloy it also counts how the atoms share the space.", "Our own script averages the atoms' charges, and gives any maximum of the density on a bond between two like atoms of a non-metal or metalloid to those atoms.", "The values leave out spin–orbit coupling.", "The remaining notes are on the crystal's structure and ground state.", "Few compounds of Pa have been made, so a missing competing phase is likelier than usual.", "DFT overbinds the F₃⁻ ion. In our test of the free ion, F⁻ and F₂ bind by 1.03 eV in CCSD(T), but by 1.76 in r²SCAN and 1.24 in HSE06. So a crystal that holds it can seem more stable than it is, by about that difference for each ion. In our tests on three salts of Br₃⁻ and I₃⁻, which are measured from the solid halogens, r²SCAN and HSE06 differed by under 0.1 eV, against 0.6 to 0.7 for those of F₃⁻.", "Where empty 5f levels set the gap, that in r²SCAN can be far narrower than a hybrid functional's, and we haven't tested it against measurement."], "structure": {"cell": {"a": 8.433, "b": 10.371, "c": 11.049}, "sites": [["Ca", "8j", 0.2082, 0.2839, 0], ["Pa", "4a", 0, 0, 0.25], ["F", "4d", 0.5, 0, 0], ["F", "8j", 0.0593, 0.6564, 0], ["F", "16k", 0.1006, 0.1588, 0.1418], ["F", "16k", 0.1914, 0.0802, 0.3634]], "relaxed_in": "r²SCAN", "starting_structure": "a calculated one from the Alexandria database"}, "values": {"mean_charges_e": {"Ca": 1.72, "Pa": 3.36, "F": -0.62}, "charges_of_unlike_sites_e": {"F1": -0.04, "F2": -0.42, "F3": -0.74, "F4": -0.74}, "mean_basin_volumes_Å3": {"Ca": 12.1, "Pa": 14.3, "F": 15.9}}, "ground_state": {"method": "r²SCAN", "program": "our DFT code", "energy_above_hull_meV_per_atom": 50, "magnetic_order": "none"}, "notes_on_the_results": {"notes": ["The basins leave out 12% of the cell, where the density is under 0.001 electrons per bohr³."]}, "run_times": {"this_property": ["Our DFT code, r²SCAN single point with Bader charges (28 atoms, 96 k-points): 22 s on 16 vCPUs (Intel Xeon)."]}}